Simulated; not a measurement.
{"formula": "YMgAg", "space_group": "P-62m", "property": "electron–phonon coupling and superconductivity", "method": {"name": "Harmonic phonons and their coupling to the electrons by linear response in r²SCAN, without spin–orbit coupling, and then the isotropic Eliashberg equations, with an assumed μ* of 0.13, the conventional value (arXiv:cond-mat/9604124), which we take at the phonons' root mean square energy", "program": "dft", "known_error": "In our tests on 39 superconductors it gave 0.3 to 5.5 times the measured transition temperature, and typically 1.3 times, on 20 its λ was typically 1.5 times the value inferred from experiment, and a few metals that hardly superconduct, or don't, got transitions of up to 12 K."}, "notes": ["The mesh of phonons stands for a supercell 12 Å wide. The electrons' smearing of 0.4 eV, with which the phonons were calculated, can hide a weak charge-density wave. For the sums over the Fermi surface, the phonons and their coupling were interpolated onto a much denser mesh.", "A transition temperature of zero means that none was found down to 0.1 K.", "Our own script gets the gap at 0 K, which is Δ and not 2Δ, from the isotropic transition by Mitrović's fit, the coherence length from that gap, and the penetration depth from λ and the plasma energy, as means over directions for a crystal without defects."], "caution": "Some of these results are doubtful; see the notes after them.", "structure": {"cell": {"a": 7.633, "c": 4.187}, "sites": [["Y", "3f", 0.4136, 0, 0], ["Mg", "3g", 0.7563, 0, 0.5], ["Ag", "1a", 0, 0, 0], ["Ag", "2d", "1/3", "2/3", 0.5]], "relaxed_in": "r²SCAN", "starting_structure": "a measured one from the Crystallography Open Database"}, "values": {"electron_phonon_coupling_lambda": 0.41, "lambda_by_the_element_that_moves": {"Y": 0.17, "Mg": 0.07, "Ag": 0.17}, "three_lowest_branches_share_of_lambda_percent": 26, "most_strongly_coupled_share_of_the_zone_that_gives_half_of_lambda_percent": 43, "superconducting_temperature_K": 0.26, "superconducting_temperature_at_other_mu_star_K": {"0.10": 0.58, "0.16": 0}, "superconducting_temperature_anisotropic_K": 0.27, "superconducting_temperature_by_mcmillans_formula_K": 0.31, "superconducting_temperature_by_allen_and_dynes_formula_K": 0.31, "superconducting_gap_meV": 0.04, "london_penetration_depth_nm": 61, "coherence_length_nm": 1500, "sommerfeld_coefficient_with_phonon_enhancement_mJ_per_K2_per_mol_of_formula_units": 8.1, "states_of_both_spins_at_fermi_level_per_eV_per_atom": 0.81, "plasma_energy_eV": 3.8, "root_mean_square_fermi_speed_1e6_m_per_s": 0.4, "coupling_weighted_logarithmic_mean_phonon_energy_meV": 11, "coupling_weighted_root_mean_square_phonon_energy_meV": 14, "lambda_times_mean_square_phonon_energy_meV2": 85, "phonon_energy_below_which_half_of_lambda_lies_meV": 12, "highest_phonon_energy_meV": 32}, "ground_state": {"method": "r²SCAN", "program": "dft", "energy_above_hull_meV_per_atom": 0, "magnetic_order": "none"}, "notes_on_the_results": {"notes": ["The values aren't for the structure given, but for the one to which it relaxes again in r²SCAN, where its volume is the same and its cell's proportions change by 3%.", "The anisotropic transition temperature is from equations that let the gap vary over the Fermi surface, and follow the density of states away from the Fermi level. At a quarter of that temperature, the middle 90% of the states at the Fermi level have gaps of 0.035 to 0.047 meV, a spread of 30% of their mean. With a transition under 1 K, that spread is unsure, and isn't among the values.", "With an eighth of the points on the mesh for the Fermi surface, λ comes out 6% higher, and the transition 0.1 K higher. That is usually mostly the coarser mesh's own error, and no error bar. The full mesh's density of states is within 3% of the converged one. The phonons' own mesh wasn't refined. At q = (0, 0, 0.5) and q = (0.5, 0, 0.5) in the reciprocal axes of the cell that is given, where a distortion would double the primitive cell, the phonons are merely interpolated, so an instability there could be missed."]}, "run_times": {"this_property": ["r²SCAN single point, 2 runs (9 atoms): 8 s (54 k-points) and 20 s (588 k-points) on 4 vCPUs (AMD EPYC).", "r²SCAN relaxation (9 atoms, 225 k-points, 5 steps): 18 s on 4 vCPUs (AMD EPYC).", "r²SCAN DFPT electron–phonon coupling with its ground state, Boltzmann resistivity and Eliashberg equations (9 atoms, 324 k-points, 12-point q-mesh, 6,144-point fine k- and q-mesh): 50 min on 60 vCPUs (AMD EPYC).", "Together these used 50 vCPU-hours."]}}